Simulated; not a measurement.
{"formula": "Bi3In5S12", "space_group": "C2/m", "property": "orbital make-up of the electronic states", "method": {"name": "r²SCAN, with Löwdin's projections of the states", "program": "our DFT code", "known_error": "In our tests on 61 crystals, our DFT code and VASP agreed within 0.05 eV on a centre and 1 point on a share nine times in ten, but another choice of orbitals often changes a share by 10 to 60% of itself, and typically moves a centre by 0.1 eV, or by 0.3 for an early metal's d and 0.7 for a metal's p."}, "notes": ["Our DFT code projects the states on free atoms' orbitals, made orthogonal by Löwdin's method, and our own script averages over energy, so counts and shares are approximate.", "A shell's centre is the mean energy of the middle 80% of its filled states, over all its element's atoms, and its marks are the means around their 10% and 90% points. Its count includes its share of the bonds, so a formally empty shell has one too.", "Energies are from the valence-band top, and states are counted down to −17 eV. A shell may have gaps between its marks, so its centre is a mean and needn't be a level. Weight in a distant band can pull a mark far out, and the centre too.", "The shares of the highest filled and the lowest empty state are means over any states that are degenerate with them. Those within 0.3 eV can differ, since a flatter band nearby can outweigh that state.", "The rest of the states lies in shells that aren't named, such as most elements' outer s, or in no orbital, as between the atoms.", "These states are calculated without spin–orbit coupling, which would split Bi 6p and In 5p.", "The remaining notes are on the crystal's structure and ground state.", "With spin–orbit coupling a gap in r²SCAN is usually too narrow, so it needn't be nearer the real one than the gap without."], "caution": "The crystal's structure or ground state is in some doubt; see the notes after the results.", "structure": {"cell": {"a": 33.42, "b": 3.893, "c": 14.465, "beta": 90.37}, "sites": [["Bi", "4i", 0.1344, 0, 0.4855], ["Bi", "4i", 0.3228, 0, 0.7698], ["Bi", "4i", 0.447, 0, 0.2903], ["In", "2a", 0, 0, 0], ["In", "2c", 0, 0, 0.5], ["In", "4i", 0.0699, 0, 0.22], ["In", "4i", 0.2179, 0, 0.9161], ["In", "4i", 0.3264, 0, 0.2799], ["In", "4i", 0.4022, 0, 0.0058], ["S", "4i", 0.0057, 0, 0.3186], ["S", "4i", 0.0621, 0, 0.9013], ["S", "4i", 0.1144, 0, 0.6816], ["S", "4i", 0.1251, 0, 0.1028], ["S", "4i", 0.1931, 0, 0.3483], ["S", "4i", 0.2217, 0, 0.7372], ["S", "4i", 0.2277, 0, 0.0902], ["S", "4i", 0.3185, 0, 0.459], ["S", "4i", 0.3376, 0, 0.1016], ["S", "4i", 0.397, 0, 0.6897], ["S", "4i", 0.4473, 0, 0.473], ["S", "4i", 0.4661, 0, 0.8947]], "relaxed_in": "r²SCAN", "starting_structure": "a calculated one from the Materials Project"}, "values": {"filled_shells": {"Bi 6s": {"electrons_per_atom": 1.9, "centre_eV": -9.95, "lower_mark_eV": -13.5, "upper_mark_eV": -3.7}, "Bi 6p": {"electrons_per_atom": 2.2, "centre_eV": null, "lower_mark_eV": null, "upper_mark_eV": -1.5}, "In 5s": {"electrons_per_atom": 0.9, "centre_eV": -5.87, "lower_mark_eV": -12.6, "upper_mark_eV": -3.3}, "In 5p": {"electrons_per_atom": 1.5, "centre_eV": null, "lower_mark_eV": null, "upper_mark_eV": -1.5}, "S 3p": {"electrons_per_atom": 4.6, "centre_eV": -2.15, "lower_mark_eV": -4.9, "upper_mark_eV": -0.5}}, "shares_within_0.3_eV_of_the_valence_band_top_percent": {"S 3p": 92, "Bi 6s": 2, "Bi 6p": 1, "In 5p": 1, "the rest": 3}, "shares_within_0.3_eV_of_the_conduction_band_bottom_percent": {"S 3p": 37, "In 5s": 36, "Bi 6p": 10, "In 5p": 7, "Bi 6s": 1, "the rest": 10}, "shares_of_the_highest_filled_state_percent": {"S 3p": 93, "Bi 6s": 3, "In 5p": 1, "Bi 6p": 1, "the rest": 3}, "shares_of_the_lowest_empty_state_percent": {"S 3p": 34, "In 5s": 33, "Bi 6p": 15, "In 5p": 7, "the rest": 11}}, "ground_state": {"method": "r²SCAN", "program": "our DFT code", "energy_above_hull_meV_per_atom": 10, "magnetic_order": "none"}, "notes_on_the_results": {"notes": ["Part of Bi 6p lies far down, among the s bands, which pull its lower mark down to −11.3 eV, and can pull its centre too, which comes out at −3.89 eV, so neither is given as a value.", "Part of In 5p lies far down, among the s bands, which pull its lower mark down to −12.9 eV, and can pull its centre too, which comes out at −6.05 eV, so neither is given as a value.", "The remaining notes are on the crystal's structure and ground state.", "The crystal's relaxation began in space group P1 with 40 atoms in the primitive cell, and ended within 0.03 Å of the higher symmetry of space group C2/m.", "The ground state's band edges weren't searched for again with spin–orbit coupling, so its gap with that may be too wide.", "Spin–orbit coupling narrows the gap in r²SCAN little, if at all. In our tests on such compounds of Pb, Bi or Po, that gap was typically 20 to 30% narrower than HSE06's, which may itself be too wide."]}, "run_times": {"this_property": ["Our DFT code, r²SCAN single point with density of states (40 atoms, 63 k-points, 224-point k-mesh for the density of states): 12 min on 16 vCPUs (AMD EPYC)."]}}